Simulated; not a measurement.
{"formula": "MgZnSe2", "space_group": "P-4m2", "property": "point defect", "of": {"defect": "interstitial Mg"}, "method": {"name": "r²SCAN+rVV10 supercell at one k-point, searched from several starting structures in PBEsol, corrected for its size, and set against HSE06's band edges, with the energies of the states that are stable or nearly so from a larger supercell of 96 atoms", "program": "VASP 6.6.1, with our DFT code for the band edges and the permittivity, and pydefect 0.10.1 for the correction", "known_error": "This sort of defect wasn't checked systematically, but donors' levels deeper than 0.1 eV were 0.4 eV from measured ones on average, and anion vacancies' 0.6 eV; formation energies were 0.5 eV off for Schottky and Frenkel pairs, nearly all in halides, and a like calculation of neutral oxygen vacancies was 0.8 eV off; those tests had no larger supercell."}, "notes": ["Charges from +2 to 0 were calculated, in a supercell of 48 atoms whose images lie 10.8 Å apart. There, at one mean-value k-point, away from Γ, VASP relaxed 13 defect structures with PBEsol, and then, with r²SCAN+rVV10, the best at each charge that the defect held. A relaxation stops, often at its first step in the second functional, once it is predicted to gain under 4 meV more in the first or 8 meV in the second, and that gain is counted. One that runs out of steps may have up to 50 meV left. The size correction (after Kumagai and Oba) uses a static permittivity of 7.8 to 8.1 by axis.", "The remaining notes are on the crystal's structure and ground state.", "The gap in r²SCAN+rVV10 is typically 20 to 30% too narrow, by our tests."], "caution": "Some of these results are doubtful; see the notes after them.", "values": {"host_band_gap_eV": 2.94, "stable_charges": [2, 0], "further_charges_may_be_stable": true, "transition_levels": [{"charges": "+2/0", "above_valence_band_eV": 2.17, "below_conduction_band_eV": 0.77}], "formation_energy_with_fermi_level_at_valence_band_top_eV": {"+2": -1.65, "+1": 0.72, "0": 2.7}, "formation_energy_with_fermi_level_in_mid_gap_eV": 1.29, "growth_for_these_energies": {"favours_the_defect": "most", "chemical_potentials_from_elements_at_0_K_eV": {"Mg": -1.29}, "in_equilibrium_with": ["the phases into which the crystal would decompose, in its place", "elemental Zn", "solid MgSe from the Materials Project"]}, "opposite_growth": {"chemical_potentials_from_elements_at_0_K_eV": {"Mg": -2.88}, "in_equilibrium_with": ["the phases into which the crystal would decompose, in its place", "solid ZnSe from the Materials Project", "solid MgSe₂ from the Materials Project"], "adds_to_formation_energy_eV": 1.59}, "capture_of_a_carrier": {"charge_before": 0, "captures": "hole", "zero_phonon_line_eV": 1.98, "relaxation_energy_eV": 0.5, "mean_phonon_energy_meV": 27, "huang_rhys_factor": 18.2, "classical_barrier_to_nonradiative_capture_eV": 1.1, "emission_peak_if_radiative_eV": 1.48, "emission_width_at_300_K_eV": 0.39}}, "structure": {"cell": {"a": 4.08, "c": 5.817}, "sites": [["Mg", "1a", 0, 0, 0], ["Zn", "1c", 0.5, 0.5, 0.5], ["Se", "2g", 0, 0.5, 0.2629]], "relaxed_in": "r²SCAN+rVV10", "starting_structure": "an ordered model of a disordered alloy, made by putting other elements into a structure from the Materials Project or the Crystallography Open Database and relaxing it with the learned potential PET-OMat"}, "ground_state": {"method": "r²SCAN+rVV10", "program": "our DFT code", "energy_above_hull_meV_per_atom": 30, "magnetic_order": "none"}, "notes_on_the_results": {"notes": ["Aligned by the mean electrostatic potential, HSE06's valence-band top lies 0.34 eV below r²SCAN+rVV10's, and its conduction-band bottom 0.18 eV above r²SCAN+rVV10's, whose gap is 2.42 eV with the supercell's settings. Unless it is said below, a deep level stays put while those edges move, so its depth changes by that edge's shift.", "With r²SCAN+rVV10, VASP also relaxed the states that are stable or nearly so in a larger supercell, of 96 atoms whose images lie 14.2 Å apart, and corrected them likewise. That changed their energies by −0.06 eV at +2, 0.00 eV at +1, +0.03 eV at +1 with the electron trapped and −0.04 eV at 0. The results include those changes, while the structures, the relaxation that follows a capture and any other state's energy are the first cell's. Counting from the valence-band top, the first cell alone gave (+2/0) at 2.16 eV.", "The level (+2/0) takes more than one electron at once (negative U), and there the charge +1 lies 0.19 eV higher.", "At a charge of +2, it has 4 Se at 2.47 Å. At a charge of 0, it has 4 Se at 2.52 to 2.71 Å and 1 Zn at 2.61 Å, and one Zn atom has moved 2.6 Å away from it.", "These energies put the crystal 30 meV per atom above its competing phases of other formulas, which is within the functional's error, so it is taken as level with them, which narrows the chemical potentials' range or fixes them. From its element at 0 K, whatever else that would form, it costs 1.29 eV less.", "At a charge of 0 the defect can capture a hole from the valence-band top, which frees 1.98 eV. The atoms then move, by 4.1 amu^½ Å in mass-weighted distance, and give 0.50 eV to phonons, so the emission peaks at 1.48 eV. Of that relaxation, 0.10 eV is the correction for the cell's size, mostly for the ions' polarisation beyond it. The motion and its forces are only those within the cell. By the forces that set off that motion, the phonons' mean energy is 27 meV, and so the Huang–Rhys factor is 18. That makes the band 0.27 eV wide at half its height in the cold, and 0.39 eV at 300 K. The two states' parabolas cross 1.1 eV up, which is the classical barrier to capture without light. Any error in HSE06's gap passes into these energies. This capture is at the level (+1/0), 1.98 eV above the valence-band top and 0.96 eV below the conduction-band bottom. That isn't among the levels above, since the state at a charge of +1 misses being stable by 0.19 eV where it comes nearest. In that state, with one unpaired electron and 49% of the atoms' spin on one Zn, it has 4 Se at 2.51 to 2.69 Å and 1 Zn at 2.76 Å, and one Zn atom has moved 2.5 Å away from it. Stiff modes rule the phonons' mean energy, so the Huang–Rhys factor is a lower bound. In our tests in GaN, this method's emission peaks were 0.15 to 0.9 eV too low.", "No run was made at a negative charge, since the search stops where PBEsol shows no level of the defect's own for more electrons, so such a state isn't ruled out.", "With the Fermi level less than 0.82 eV above the valence-band top its energy is below zero, so it would form until it had pushed the Fermi level back.", "Only its likeliest places were calculated, so a lower one may have been missed. At a charge of 0 it has pushed one Zn so far that it may have taken that atom's site, and left that atom as the interstitial. The two may then cost less apart. Only the nearest neighbours are listed, so longer bonds may be left out. HSE06 often makes so wide a gap too narrow, by a few tenths of an eV or, in the widest, by over 2 eV, so levels may lie further from one edge or both than is given, and one just inside the true gap may be missed. The edges' error also passes into the formation energies of charged states, and of those with a shallow or localised carrier.", "The remaining notes are on the crystal's structure and ground state.", "Another structure of this formula, one from Alexandria in space group Pna2_1, lies 6 meV per atom below the crystal."]}, "run_times": {"this_property": ["Our DFT code, r²SCAN single point, 2 runs (4 atoms): 5 s (96 k-points) and 6 s (392 k-points) on 4 vCPUs (AMD EPYC).", "Our DFT code, r²SCAN single point with band energies, 3 runs (4 atoms): from 4 s (96 k-points, bands at 3 k-points) to 8 s (96 k-points, bands at 78 k-points) on 4 vCPUs (AMD EPYC), summing to 17 s.", "Our DFT code, HSE06 single point with band energies (4 atoms, 108 k-points, bands at 1 k-point): 15 s on 16 vCPUs (AMD EPYC).", "Our DFT code, r²SCAN DFPT Γ-point phonons, permittivity and Born charges with their ground state (4 atoms, 150 k-points, further k-points of its own for the field's response): 31 s on 4 vCPUs (AMD EPYC).", "pydefect, finite-size charge corrections, 18 runs: 2 to 3 s each on 4 vCPUs (Intel Xeon), summing to 39 s.", "Its runs, timed or not, include those on the perfect crystal, and any on an element, but not those behind its hull of competing phases."]}}